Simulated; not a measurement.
{"material": "ZrO2 with Y on 6.25% of the cation sites and Ta on 6.25% of the cation sites, as a (001) film at 0% biaxial strain", "series": ["Fluorite oxides with 2 Y on cation sites and 2 Ta on cation sites, in a cell of 32 formula units, as a (001) film at 0% strain: the host changes", "ZrO2 with 2 X on cation sites and 2 Ta on cation sites, in a cell of 32 formula units, as a (001) film at 0% strain: the element X changes", "ZrO2 with 2 Y on cation sites and 2 Ta on cation sites, in a cell of 32 formula units, as a (001) film: the strain changes"], "method": "Plane-wave PAW DFT in our DFT code, with static nuclei, in a neutral periodic cell of 32 formula units, Zr28Y2Ta2O64. Structures were searched with the learned potential PET-MAD, which also proposed the steps, and relaxed on r²SCAN+rVV10's forces at the k-point (¼, ¼, ¼). Values in r²SCAN, PBEsol and LDA are each relaxed again in that functional, on its own lattice, and HSE06's are single points on the r²SCAN+rVV10 structures. Energies, gaps and charges are taken on four k-points that include Γ, after a search for lower electronic states, which also tries spin in the main method, and in the others if the gap is narrow. A gap is between the last filled and the first empty level there, a defect's included. The smooth cutoff is centred at 570 eV, or 510 eV in HSE06. The film is a bulk cell with no surfaces, whose plane is held at this strain from the same composition's stress-free polar phase (positive is tensile). It can stretch and shear out of that plane. The polar phase's long axis is a, its polar and spacer layers alternate along b, and its polar axis is c. Space groups are those of the pure oxides. Each phase was tested for a plateau by relaxing its atoms further, towards 0.001 eV/Å, and then its cell if they moved, and any fall of over 0.5 meV per formula unit was kept. The cations are in one fixed quasi-random arrangement. Coordinations are Hoppe's effective ones, with their weighted bond lengths. The search for the tetragonal phase leans against forms in which Hf and Zr lose their eighth bond, and of two searches for a sevenfold phase, one that keeps it whole is preferred to one that half collapses. Each rival phase is clamped to the same plane, in the lowest of the orientations that fit it best. The polar phase has the film's named orientation, and is listed again in its own lowest one, which is the fair match for its rivals. Lattices are in the first one's axes. The orientations that are tried follow the pure phase's shape and symmetry, so with dopants or vacancies an untried one can lie lower. The other methods keep the main one's orientations, which needn't be their lowest, as the functionals differ in how far they favour a denser one. A phase that wasn't found may last in an orientation that fits less well. Two cells' levels are lined up by the mean electrostatic potential at their O atoms. There is no vibrational, surface or interface energy.", "known_errors": ["The checks against measurements give mean differences, for r²SCAN+rVV10 unless another method is named. Our marks were set beforehand. A value's is in brackets, and changes between compositions or stresses have to be within 50% of their size, with 80% going the right way.", "The polar phase's lattice constants, against measured ones of HfO2 with Ce, Y or Zr and of ZrO2: 0.6% off on 16 values (mark 1%). This met our marks.", "The HSE06 gap, against a film of Hf0.5Zr0.5O2: 6% too high on 1 value (mark 10%). This met our marks.", "The tetragonal phase's energy over the monoclinic's at 0 K, against the heats of that change in hot HfO2 and ZrO2: 28% too high on 2 values (mark 30%); the change is 98% off. This missed our marks.", "Whether the dopants with which one lab found a high remanent polarisation (Y, La, Sr, Ba, Nd, Sm and Er) favour polar over monoclinic HfO2, at 6.25%, more than those with a low one (Al, Ga, In, Mg, Co and Ni): 42 of 42 pairs go the right way. This met our marks. The order within either group wasn't tested.", "Which way HfO2's phases move with more Y, Sr, Ba, Mg or Ce, against experiment: 5 of 6 go the right way. This met our marks. The wrong one is Mg's.", "Other dopants weren't checked, nor the effects of vacancies or strain.", "VASP's r²SCAN+rVV10 differs by 6% on 23 energies (of 36 meV per formula unit on average).", "In undoped crystals, on 33 energies (of 47 meV per formula unit on average), the differences from the RPA are 6% for r²SCAN+rVV10, 33% for r²SCAN, 13% for PBEsol, 35% for LDA and 50% for HSE06.", "A doped cell's stress-free phases are searched twice, the second time harder. So a lower form may remain.", "Another quasi-random arrangement of the dopants changed 84 energies between phases by 24% on average, and 28 meV per formula unit at most."], "energy_over_the_polar_phase_meV_per_formula_unit": {"monoclinic (P2₁/c)": {"r²SCAN+rVV10": -24.7, "r²SCAN": -37.7, "PBEsol": -41.8, "LDA": -29.9, "HSE06": -47.4, "methods_agree_on_the_sign": "yes"}, "antipolar orthorhombic (Pbca)": {"r²SCAN+rVV10": -13.4, "r²SCAN": -8.9, "PBEsol": -10.8, "LDA": -13.2, "HSE06": -6.3, "methods_agree_on_the_sign": "yes"}, "tetragonal (P4₂/nmc)": {"r²SCAN+rVV10": 22.0, "r²SCAN": 22.3, "PBEsol": 24.0, "LDA": 15.3, "HSE06": 25.0, "methods_agree_on_the_sign": "yes"}, "best-oriented polar": {"r²SCAN+rVV10": 0.0, "r²SCAN": 0.0, "PBEsol": 0.0, "LDA": 0.0, "HSE06": 0.0, "methods_agree_on_the_sign": "too close to tell"}}, "lowest_of_these": {"r²SCAN+rVV10": "monoclinic", "r²SCAN": "monoclinic", "PBEsol": "monoclinic", "LDA": "monoclinic", "HSE06": "monoclinic"}, "changes": {"from": "ZrO2 with Y on 6.25% of the cation sites and Ta on 6.25% of the cation sites, stress-free", "the monoclinic (P2₁/c) phase's energy over that of the polar phase in the film's named orientation, in meV per formula unit": {"r²SCAN+rVV10": 3.7, "r²SCAN": 6.5, "PBEsol": 5.1, "LDA": 3.9, "HSE06": 8.1, "methods_agree_on_the_sign": "yes"}, "the antipolar orthorhombic (Pbca) phase's energy over that of the polar phase in the film's named orientation, in meV per formula unit": {"r²SCAN+rVV10": 0.8, "r²SCAN": 1.3, "PBEsol": 0.7, "LDA": 0.5, "HSE06": 1.4, "methods_agree_on_the_sign": "too close to tell"}, "the tetragonal (P4₂/nmc) phase's energy over that of the polar phase in the film's named orientation, in meV per formula unit": {"r²SCAN+rVV10": 5.1, "r²SCAN": 2.8, "PBEsol": 6.3, "LDA": 12.4, "HSE06": 3.4, "methods_agree_on_the_sign": "yes"}, "the polar phase's gap, in eV": {"r²SCAN+rVV10": 0.0, "r²SCAN": 0.0, "PBEsol": 0.0, "LDA": 0.0, "HSE06": 0.0, "methods_agree_on_the_sign": "too close to tell"}, "the polar phase's last filled and first empty levels, in eV": {"HSE06": [0.0, 0.0]}}, "phases": {"polar orthorhombic (Pca2₁)": {"search": "PET-MAD relaxed 17 starts, of which 17 kept this phase, and r²SCAN+rVV10 refined 1.", "r²SCAN+rVV10": {"a_b_c_A": [5.274, 5.069, 5.091], "angles_deg": [89.8, 89.9, 90.0], "volume_per_cation_site_A3": 34.02, "by_element": {"Y": {"coordination": 6.8, "bond_A": 2.263, "bader_charge_e": 2.25}, "Zr": {"coordination": 6.7, "bond_A": 2.146, "bader_charge_e": 2.69}, "Ta": {"coordination": 6.6, "bond_A": 2.045, "bader_charge_e": 3.04}, "O": {"coordination": 3.4, "bond_A": 2.141, "bader_charge_e": -1.34}}, "mean_anion_shifts_from_fluorite_A": {"tetragonal_along_a": 0.356, "polar_along_c": 0.285, "antipolar_along_c": 0.278}, "mean_stress_in_the_plane_GPa": 0.0, "rms_shift_from_the_pure_phase_A": 0.07}, "r²SCAN": {"a_b_c_A": [5.29, 5.08, 5.106], "angles_deg": [89.8, 89.9, 90.0]}, "PBEsol": {"a_b_c_A": [5.26, 5.059, 5.079], "angles_deg": [89.8, 89.9, 90.0]}, "LDA": {"a_b_c_A": [5.216, 5.024, 5.039], "angles_deg": [89.8, 89.8, 90.0]}, "gap_eV": {"r²SCAN+rVV10": 4.15, "r²SCAN": 4.16, "PBEsol": 3.64, "LDA": 3.65, "HSE06": 5.27}}, "monoclinic (P2₁/c)": {"search": "PET-MAD relaxed 20 starts, of which 20 kept this phase, and r²SCAN+rVV10 refined 2.", "r²SCAN+rVV10": {"a_b_c_A": [5.274, 5.069, 5.276], "angles_deg": [98.5, 90.0, 90.0], "volume_per_cation_site_A3": 34.87, "by_element": {"Y": {"coordination": 6.8, "bond_A": 2.252, "bader_charge_e": 2.24}, "Zr": {"coordination": 6.7, "bond_A": 2.141, "bader_charge_e": 2.68}, "Ta": {"coordination": 6.6, "bond_A": 2.045, "bader_charge_e": 3.03}, "O": {"coordination": 3.4, "bond_A": 2.138, "bader_charge_e": -1.34}}, "mean_stress_in_the_plane_GPa": -0.8}, "r²SCAN": {"a_b_c_A": [5.29, 5.08, 5.311], "angles_deg": [98.7, 90.0, 90.0]}, "PBEsol": {"a_b_c_A": [5.26, 5.059, 5.286], "angles_deg": [98.9, 90.0, 90.0]}, "LDA": {"a_b_c_A": [5.216, 5.024, 5.237], "angles_deg": [98.9, 89.9, 90.0]}, "gap_eV": {"r²SCAN+rVV10": 4.1, "r²SCAN": 4.06, "PBEsol": 3.53, "LDA": 3.55, "HSE06": 5.18}, "last_filled_and_first_empty_levels'_shifts_from_the_polar_phase_eV": {"HSE06": [-0.08, -0.18]}}, "antipolar orthorhombic (Pbca)": {"search": "PET-MAD relaxed 18 starts, of which 18 kept this phase, and r²SCAN+rVV10 refined 2.", "r²SCAN+rVV10": {"a_b_c_A": [5.274, 5.069, 5.043], "volume_per_cation_site_A3": 33.7, "by_element": {"Y": {"coordination": 6.9, "bond_A": 2.265, "bader_charge_e": 2.25}, "Zr": {"coordination": 6.8, "bond_A": 2.149, "bader_charge_e": 2.69}, "Ta": {"coordination": 6.8, "bond_A": 2.053, "bader_charge_e": 3.04}, "O": {"coordination": 3.4, "bond_A": 2.143, "bader_charge_e": -1.34}}, "mean_stress_in_the_plane_GPa": -0.4}, "r²SCAN": {"a_b_c_A": [5.29, 5.08, 5.054]}, "PBEsol": {"a_b_c_A": [5.26, 5.059, 5.033]}, "LDA": {"a_b_c_A": [5.216, 5.024, 4.998]}, "gap_eV": {"r²SCAN+rVV10": 4.14, "r²SCAN": 4.12, "PBEsol": 3.62, "LDA": 3.64, "HSE06": 5.26}, "last_filled_and_first_empty_levels'_shifts_from_the_polar_phase_eV": {"HSE06": [-0.13, -0.14]}}, "tetragonal (P4₂/nmc)": {"search": "PET-MAD relaxed 18 starts, of which 18 kept this phase, and r²SCAN+rVV10 refined 3.", "r²SCAN+rVV10": {"a_b_c_A": [5.274, 5.069, 5.09], "volume_per_cation_site_A3": 34.01, "by_element": {"Y": {"coordination": 7.6, "bond_A": 2.307, "bader_charge_e": 2.27}, "Zr": {"coordination": 6.4, "bond_A": 2.145, "bader_charge_e": 2.69}, "Ta": {"coordination": 5.0, "bond_A": 1.96, "bader_charge_e": 3.01}, "O": {"coordination": 3.1, "bond_A": 2.137, "bader_charge_e": -1.34}}, "mean_stress_in_the_plane_GPa": 0.6, "rms_shift_from_the_pure_phase_A": 0.13, "share_of_Hf_and_Zr_with_eight_bonds_of_those_that_vacancies_allow": 1}, "r²SCAN": {"a_b_c_A": [5.29, 5.08, 5.108], "angles_deg": [89.9, 90.7, 90.0]}, "PBEsol": {"a_b_c_A": [5.26, 5.059, 5.075], "angles_deg": [90.0, 89.9, 90.0]}, "LDA": {"a_b_c_A": [5.216, 5.024, 5.029], "angles_deg": [90.0, 89.8, 90.0]}, "gap_eV": {"r²SCAN+rVV10": 4.43, "r²SCAN": 4.5, "PBEsol": 3.91, "LDA": 3.86, "HSE06": 5.56}, "last_filled_and_first_empty_levels'_shifts_from_the_polar_phase_eV": {"HSE06": [-0.16, 0.13]}}, "best-oriented polar": {"search": "PET-MAD relaxed 18 starts, of which 18 kept this phase, and r²SCAN+rVV10 refined 2.", "r²SCAN+rVV10": {"a_b_c_A": [5.274, 5.069, 5.091], "angles_deg": [89.8, 89.9, 90.0], "volume_per_cation_site_A3": 34.02, "by_element": {"Y": {"coordination": 6.8, "bond_A": 2.263, "bader_charge_e": 2.25}, "Zr": {"coordination": 6.7, "bond_A": 2.146, "bader_charge_e": 2.69}, "Ta": {"coordination": 6.6, "bond_A": 2.045, "bader_charge_e": 3.04}, "O": {"coordination": 3.4, "bond_A": 2.141, "bader_charge_e": -1.34}}, "mean_stress_in_the_plane_GPa": 0.0}, "r²SCAN": {"a_b_c_A": [5.29, 5.08, 5.106], "angles_deg": [89.8, 89.9, 90.0]}, "PBEsol": {"a_b_c_A": [5.26, 5.059, 5.079], "angles_deg": [89.8, 89.9, 90.0]}, "LDA": {"a_b_c_A": [5.216, 5.024, 5.039], "angles_deg": [89.8, 89.8, 90.0]}, "gap_eV": {"r²SCAN+rVV10": 4.15, "r²SCAN": 4.16, "PBEsol": 3.64, "LDA": 3.65, "HSE06": 5.27}, "last_filled_and_first_empty_levels'_shifts_from_the_polar_phase_eV": {"HSE06": [0.0, 0.0]}}, "non-polar orthorhombic (Pbcn)": {"not_found": "It wasn't found without stress, so it wasn't tried as a film."}}, "r²SCAN+rVV10_structure_of_the_polar_phase": {"cell_A": [[10.547, 0.0, 0.0], [0.0, 10.137, 0.0], [0.024, 0.043, 10.181]], "fractional_positions": {"Y": "0.0126 0.0076 0.0018; 0.5131 0.5045 0.5009", "Zr": "0.0163 0.0083 0.5003; 0.9849 0.2425 0.2513; 0.9863 0.2410 0.7493; 0.0143 0.5085 0.0004; 0.0150 0.5081 0.4997; 0.9838 0.7424 0.2524; 0.9824 0.7409 0.7496; 0.2351 0.0089 0.2484; 0.2347 0.0096 0.7500; 0.2638 0.2407 0.9971; 0.2667 0.2393 0.4969; 0.2345 0.5081 0.7513; 0.2673 0.7432 0.9978; 0.2644 0.7430 0.5016; 0.5156 0.0089 0.0011; 0.5147 0.0069 0.4980; 0.4862 0.2417 0.2515; 0.4847 0.2395 0.7504; 0.5151 0.5076 0.9999; 0.4861 0.7411 0.2494; 0.7357 0.0107 0.2499; 0.7371 0.0086 0.7526; 0.7658 0.2441 0.0019; 0.7666 0.2411 0.5015; 0.7348 0.5108 0.2496; 0.7339 0.5077 0.7497; 0.7668 0.7423 0.9984; 0.7640 0.7412 0.4993", "Ta": "0.2334 0.5101 0.2490; 0.4843 0.7410 0.7488", "O": "0.1366 0.1514 0.1299; 0.1178 0.1433 0.3760; 0.1342 0.1429 0.6240; 0.1243 0.1514 0.8710; 0.0707 0.4174 0.1876; 0.1885 0.4126 0.4201; 0.0696 0.4090 0.6778; 0.1850 0.4130 0.9318; 0.1419 0.6401 0.1292; 0.1162 0.6416 0.3739; 0.1353 0.6420 0.6249; 0.1151 0.6434 0.8767; 0.0730 0.9058 0.1913; 0.1863 0.9099 0.4338; 0.0696 0.9073 0.6794; 0.1908 0.9066 0.9255; 0.3837 0.1137 0.1251; 0.3670 0.0972 0.3751; 0.3840 0.1050 0.6251; 0.3679 0.1043 0.8761; 0.3133 0.3540 0.1841; 0.4316 0.3253 0.4267; 0.3197 0.3448 0.6745; 0.4316 0.3409 0.9306; 0.3814 0.6020 0.1282; 0.3548 0.6069 0.3691; 0.3853 0.6168 0.6338; 0.3687 0.6095 0.8744; 0.3233 0.8450 0.1717; 0.4354 0.8353 0.4312; 0.3234 0.8396 0.6848; 0.4409 0.8368 0.9211; 0.6337 0.1445 0.1254; 0.6162 0.1420 0.3749; 0.6342 0.1376 0.6261; 0.6141 0.1448 0.8771; 0.5664 0.4096 0.1802; 0.6906 0.4046 0.4242; 0.5721 0.4050 0.6912; 0.6847 0.4146 0.9349; 0.6323 0.6440 0.1223; 0.6215 0.6500 0.3714; 0.6308 0.6519 0.6322; 0.6105 0.6488 0.8716; 0.5676 0.9103 0.1812; 0.6839 0.9116 0.4333; 0.5630 0.9002 0.6859; 0.6850 0.9133 0.9335; 0.8784 0.1137 0.1317; 0.8674 0.1067 0.3775; 0.8865 0.1049 0.6268; 0.8608 0.1140 0.8724; 0.8225 0.3478 0.1778; 0.9390 0.3379 0.4330; 0.8191 0.3412 0.6793; 0.9375 0.3401 0.9318; 0.8863 0.6104 0.1248; 0.8673 0.6048 0.3757; 0.8825 0.6057 0.6243; 0.8641 0.6005 0.8755; 0.8192 0.8439 0.1773; 0.9333 0.8391 0.4312; 0.8160 0.8420 0.6787; 0.9289 0.8311 0.9223"}}, "run_times": ["one phase's search with PET-MAD, and its r²SCAN+rVV10 relaxations in our DFT code, 10 runs (96 atoms): 150 to 402 s each on 8 vCPUs (AMD EPYC).", "tighter r²SCAN+rVV10 relaxations of the phases in our DFT code, 6 runs (96 atoms): 40 to 130 s each on 8 vCPUs (AMD EPYC, Intel Xeon).", "one phase's r²SCAN+rVV10 relaxations in our DFT code as a clamped film, with starts and steps from PET-MAD, 5 runs (96 atoms): 117 to 607 s each on 8 vCPUs (AMD EPYC, Intel Xeon).", "r²SCAN+rVV10 single points in our DFT code, with a search for lower electronic states and Bader charges (96 atoms): 1,019 s on 8 vCPUs (AMD EPYC).", "the phases, bands and saddle relaxed again in r²SCAN, in our DFT code, with steps from PET-MAD (96 atoms): 2,551 s on 8 vCPUs (AMD EPYC).", "tighter r²SCAN relaxations of the phases in our DFT code (96 atoms): 391 s on 8 vCPUs (AMD EPYC 9755).", "r²SCAN single points in our DFT code, with a search for lower electronic states (96 atoms): 768 s on 8 vCPUs (AMD EPYC).", "the phases, bands and saddle relaxed again in PBEsol, in our DFT code, with steps from PET-MAD (96 atoms): 853 s on 8 vCPUs (AMD EPYC).", "tighter PBEsol relaxations of the phases in our DFT code (96 atoms): 132 s on 8 vCPUs (AMD EPYC).", "PBEsol single points in our DFT code, with a search for lower electronic states (96 atoms): 269 s on 8 vCPUs (AMD EPYC 9755).", "the phases, bands and saddle relaxed again in LDA, in our DFT code, with steps from PET-MAD (96 atoms): 931 s on 8 vCPUs (AMD EPYC).", "tighter LDA relaxations of the phases in our DFT code (96 atoms): 217 s on 8 vCPUs (AMD EPYC 9755).", "LDA single points in our DFT code, with a search for lower electronic states (96 atoms): 222 s on 8 vCPUs (AMD EPYC 9755).", "HSE06 single points in our DFT code, with a search for lower electronic states (96 atoms): 81 s on one H100."]}